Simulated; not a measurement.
{"formula": "YPtIn", "space_group": "P-62m", "property": "orbital make-up of the electronic states", "method": {"name": "r²SCAN, with Löwdin's projections of the states", "program": "our DFT code", "known_error": "In our tests on 61 crystals, our DFT code and VASP agreed within 0.05 eV on a centre and 1 point on a share nine times in ten, but another choice of orbitals often changes a share by 10 to 60% of itself, and typically moves a centre by 0.1 eV, or by 0.3 for an early metal's d and 0.7 for a metal's p."}, "notes": ["Our DFT code projects the states on free atoms' orbitals, made orthogonal by Löwdin's method, and our own script averages over energy, so counts and shares are approximate.", "A shell's centre is the mean energy of the middle 80% of its filled states, over all its element's atoms, and its marks are the means around their 10% and 90% points. Its count includes its share of the bonds, so a formally empty shell has one too.", "Energies are from the Fermi level, and states are counted down to −12 eV, or −17 for Y 4d, In 5s and In 5p. A shell may have gaps between its marks, so its centre is a mean and needn't be a level. Weight in a distant band can pull a mark far out, and the centre too.", "Densities of states are of both spins, and are converged to about 5%, except beside narrow peaks and in dips. Those at the Fermi level are averaged over about 0.1 eV, so beside a steep edge they take in its tail.", "The rest of the states lies in shells that aren't named, such as most elements' outer s, or in no orbital, as between the atoms. Most metals' empty p shells aren't projected on, so their neighbours' counts and shares take in part of that weight.", "The d shell of Y is wide enough to take in part of the neighbours' states, so its weight in the filled states and at the Fermi level can be too high.", "These states are calculated without spin–orbit coupling, which would split In 5p and Pt 5d."], "caution": "The crystal's structure or ground state is in some doubt; see the notes after the results.", "values": {"filled_shells": {"Y 4d": {"electrons_per_atom": 2.0, "centre_eV": -2.55, "lower_mark_eV": -5.7, "upper_mark_eV": -0.2}, "Pt 5d": {"electrons_per_atom": 9.0, "centre_eV": -3.36, "lower_mark_eV": -4.3, "upper_mark_eV": -2.3}, "In 5s": {"electrons_per_atom": 1.1, "centre_eV": -5.96, "lower_mark_eV": -8.1, "upper_mark_eV": -1.8}, "In 5p": {"electrons_per_atom": 2.2, "centre_eV": -2.72, "lower_mark_eV": -5.9, "upper_mark_eV": -0.3}}, "states_at_the_fermi_level_per_eV_per_atom": 0.82, "mean_states_per_eV_per_atom_in_ranges_from_the_fermi_level": {"−1.5 to 0 eV": 0.5, "−0.3 to 0 eV": 0.7, "0 to 0.3 eV": 0.55, "0 to 1.5 eV": 0.35}, "shares_at_the_fermi_level_percent": {"Y 4d": 44, "In 5p": 35, "Pt 5d": 10, "In 5s": 1, "the rest": 10}, "states_at_the_fermi_level_per_eV_per_atom_of_its_element": {"Y 4d": 1.07, "Pt 5d": 0.25, "In 5s": 0.026, "In 5p": 0.85}}, "structure": {"cell": {"a": 7.64, "c": 3.86}, "sites": [["Y", "3f", 0.4065, 0, 0], ["Pt", "1a", 0, 0, 0], ["Pt", "2d", "1/3", "2/3", 0.5], ["In", "3g", 0.7403, 0, 0.5]], "relaxed_in": "r²SCAN", "starting_structure": "a calculated one from the Materials Project"}, "ground_state": {"method": "r²SCAN", "program": "our DFT code", "energy_above_hull_meV_per_atom": 0, "magnetic_order": "none"}, "notes_on_the_results": {"notes": ["Within 1.5 eV of the Fermi level the density of states, per eV and atom and averaged over about 0.1 eV, is highest (0.84) at −0.05 eV. It stays above half of that from −0.78 to +0.28 eV. Within 1.5 eV of the Fermi level it is lowest (0.22) at +1.00 eV.", "The remaining notes are on the crystal's structure and ground state.", "Learned potentials relaxed some other structures of this formula and put them higher, and DFT didn't calculate them, so one may still be lower."]}, "run_times": {"this_property": ["Our DFT code, r²SCAN single point with density of states (9 atoms, 324 k-points, 1,700-point k-mesh for the density of states): 25 s on 16 vCPUs (Intel Xeon)."]}}